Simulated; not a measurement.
{"formula": "CaMnF6", "space_group": "C2/m", "property": "magnetic ordering temperature, exchange couplings and magnons", "method": {"name": "r²SCAN+U (U = 1.7 eV on Mn) fit to collinear orders' energies, with a classical Monte Carlo", "program": "The DFT code and UppASD 6.0.2", "known_error": "On oxides and fluorides with a U it was mostly too low, and came within a quarter of the measured ordering temperature for 7 of 9 in our first test but only 1 of 11 in a second, where it gave 0.1 to 2 times the measured one, and it was far too high for a ferromagnetic iodide."}, "notes": ["These values belong to the calculated collinear order, which may well not be the real one, and another order would have others.", "The couplings are from the energies of collinear orders, with the relaxed crystal held. 18 runs were made, in cells of up to 32 atoms. The k-meshes have 18 to 48 points.", "The magnons are from linear spin-wave theory without anisotropy.", "The Curie–Weiss temperature is much rougher than an ordering temperature, and can have the wrong sign where couplings compete.", "A coupling's neighbours are the number of such pairs that an atom of its first site has, on average.", "With the same couplings, quantum spins S would have mean-field and Curie–Weiss temperatures (S + 1)/S times as large as these classical ones.", "With a U the couplings and magnons may still be too strong. Classical spins order too low, which can hide that in the temperature.", "The remaining notes are on the crystal's structure and ground state.", "In our tests on five chlorides and bromides, the gap in r²SCAN with a U was up to 1.5 eV too narrow. We have tested no fluoride, whose gap may be several eV too narrow.", "r²SCAN+U can choose the wrong magnetic order, or give one to a crystal that really has none."], "caution": "The crystal's structure or ground state is in some doubt; see the notes after the results.", "values": {"neel_temperature_K": 0.58, "mean_field_temperature_K": 1.0, "curie_weiss_temperature_K": -1.8, "model_keeps_the_order": true, "magnon_bandwidth_meV": 0.24, "fastest_magnon_speed_km_per_s": 0.14, "slowest_magnon_speed_km_per_s": 0.05, "mean_spins_with_what_they_induce_μB": {"Mn": 3.0}, "chief_couplings": [{"pair": "Mn–Mn", "distance_Å": 5.47, "neighbours": 2, "spins": "opposed", "J_meV": -0.06}, {"pair": "Mn–Mn", "distance_Å": 5.51, "neighbours": 4, "spins": "half opposed", "J_meV": -0.03}, {"pair": "Mn–Mn", "distance_Å": 5.56, "neighbours": 4, "spins": "half opposed", "J_meV": -0.02}, {"pair": "Mn–Mn", "distance_Å": 5.73, "neighbours": 2, "spins": "opposed", "J_meV": -0.08}, {"pair": "Mn–Mn", "distance_Å": 7.74, "neighbours": 2, "spins": "parallel", "J_meV": 0.01}, {"pair": "Mn–Mn", "distance_Å": 7.92, "neighbours": 4, "spins": "parallel", "J_meV": 0.0}]}, "structure": {"cell": {"a": 9.417, "b": 5.731, "c": 5.469, "beta": 124.72}, "sites": [["Ca", "2a", 0, 0, 0], ["Mn", "2d", 0, 0.5, 0.5], ["F", "4i", 0.2798, 0, 0.3948], ["F", "8j", 0.0558, 0.2771, 0.7746]], "relaxed_in": "r²SCAN+U (U = 1.7 eV on Mn)", "starting_structure": "a calculated one from the Alexandria database"}, "ground_state": {"method": "r²SCAN+U", "program": "dft", "energy_above_hull_meV_per_atom": 6, "magnetic_order": "antiferromagnetic", "kind_of_order_is_decided_in_this_method": false}, "notes_on_the_results": {"notes": ["They are fitted to E = −Σ J e·e over pairs of unit vectors, so a positive J favours parallel spins. There are 6 couplings, out to 7.9 Å, which take in those of longer bonds. The fit misses the energies by 0.00 meV per spin, where those energies span 0.37 meV per spin.", "All of one atom's couplings add up to: Mn +0.27 meV. In such a sum each counts as positive where it favours this order. In the model, parallel spins lie 0.37 meV per spin above this order, with the structure held.", "In the model this order is stable against every small turn, so no spiral, canting or other order lies lower.", "The remaining notes are on the crystal's structure and ground state.", "The crystal's relaxation moved far from the starting structure.", "The crystal lies 6 meV per atom above another structure of this formula, one from the Materials Project in space group R-3.", "The magnetic order is undecided, since the lowest states are too close to rank with confidence.", "The gap depends on the order: in r²SCAN+U and on the same k-points, another state, with a net moment of 3.0 μB per formula unit, has a gap that is 0.08 eV narrower."]}, "run_times": {"this_property": ["r²SCAN+U single point, 8 runs (16 atoms, spin-polarised): from 15 s (48 k-points) to 25 s (36 k-points) on 4 vCPUs (Intel Xeon), summing to 2.7 min.", "r²SCAN+U single point, 10 runs (spin-polarised): from 8 s (16 atoms, 40 k-points) to 12 s (32 atoms, 24 k-points) on 16 vCPUs (Intel Xeon), summing to 1.7 min.", "UppASD, classical Heisenberg Monte Carlo temperature scan with the model's ground state and spin waves (2 spins and 18 couplings per cell, supercells of some thousands of spins): 16 s on 16 vCPUs (Intel Xeon).", "Together these used 42 vCPU-minutes."]}}